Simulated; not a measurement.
{"formula": "ZrTiIn2", "space_group": "P4/mmm", "property": "relaxed structure and formation energy", "method": {"name": "r²SCAN", "program": "dft", "known_error": "On alloys and other crystals with few anions or none in our tests, it missed measured formation enthalpies by 0.05 eV per atom and volumes by 1.5% on average. Its competing phases and elements may have used any of our builds. Put on one zero, their energies agreed within 0.13 meV per atom in nine of ten, but about one magnetic run in fifty ended in another state."}, "notes": ["A learned potential took the relaxation's first steps, and DFT finished it. No distortion of lower symmetry was looked for, except any that an order of spins or orbitals brings, so the crystal may be unstable against one.", "The hull is built from a list of measured and predicted phases of these elements, in the same method. Most of those were relaxed by a learned potential and then loosely by DFT, which in a few left the potential's cell as it was.", "In our tests the cohesive energies of 22 transition metals missed by 0.4 eV per atom on average, and a compound carries its elements' errors in proportion.", "The states at the Fermi level are averaged over about 0.1 eV.", "The formation energy is relative to ω-Zr (lower in r²SCAN than its usual form), ω-Ti (lower in r²SCAN than its usual form) and tetragonal In.", "Our list of phases has no other structure of this formula, so none was compared.", "r²SCAN can give a metal moments that are too large, or that the real one lacks, and can choose the wrong order."], "caution": "Some of these results are doubtful; see the notes after them.", "structure": {"cell": {"a": 4.329, "c": 4.41}, "sites": [["Zr", "1a", 0, 0, 0], ["Ti", "1c", 0.5, 0.5, 0], ["In", "2e", 0, 0.5, 0.5]], "relaxed_in": "r²SCAN", "before_relaxation": {"source": "a calculated one from the Alexandria database", "space_group": "P4/mmm", "cell": {"a": 4.343, "c": 4.391}, "sites": [["Zr", "1a", 0, 0, 0], ["Ti", "1c", 0.5, 0.5, 0], ["In", "2e", 0, 0.5, 0.5]]}}, "values": {"formation_energy_eV_per_atom": -0.362, "energy_above_hull_meV_per_atom": 0, "cohesive_energy_eV_per_atom": 4.15, "band_gap_eV": 0.0, "states_at_fermi_level_per_eV_per_atom": 0.62, "unenhanced_sommerfeld_coefficient_mJ_per_K2_per_mol_of_atoms": 1.46, "density_g_per_cm3": 7.41, "volume_Å3_per_atom": 20.66, "magnetic_order": "antiferromagnetic", "kind_of_order_is_decided_in_this_method": true, "net_moment_μB_per_formula_unit": 0.0, "dimensions_of_bonding": 3, "is_polar": false, "nearest_neighbours_Å": {"In–In": 3.06, "Zr–Ti": 3.06}, "neighbours": {"Zr": "4 Ti at 3.06 Å and 8 In at 3.09 Å [cuboctahedron]", "Ti": "4 Zr at 3.06 Å and 8 In at 3.09 Å [cuboctahedron]", "In": "4 In at 3.06 Å, 4 Zr at 3.09 Å and 4 Ti at 3.09 Å [cuboctahedron]"}, "lowest_mixture_of_other_formulas": [{"formula": "Zr2TiIn3", "space_group": "Cmmm", "share_of_atoms": 0.75, "formation_energy_eV_per_atom": -0.387, "structure_is_from": "Alexandria"}, {"formula": "TiIn", "space_group": "P4/mmm", "share_of_atoms": 0.25, "formation_energy_eV_per_atom": -0.263, "structure_is_from": "the Materials Project"}], "energy_above_that_mixture_meV_per_atom": -6}, "notes_on_the_results": {"notes": ["The relaxed crystal is itself among the listed phases, one from Alexandria.", "In its magnetic order, a distortion strains the crystal by up to 0.2%, which is averaged out in the structure that is given."]}, "run_times": {"relaxation_and_ground_state": ["The learned potential PET-MAD, first guess at the structure, which DFT may not use (4 atoms): 16 s on 4 vCPUs (AMD EPYC).", "r²SCAN single point, 16 runs: from 5 s (4 atoms, 392 k-points, light settings) to 24 s (8 atoms, 192 k-points, spin-polarised, light settings) on 4 vCPUs (AMD EPYC), summing to 3.1 min.", "r²SCAN single point (8 atoms, 512 k-points, spin-polarised): 13 s on 16 vCPUs (AMD EPYC).", "r²SCAN relaxation, 2 runs (4 atoms, 432 k-points, spin-polarised, 5 steps): 17 to 18 s each on 4 vCPUs (AMD EPYC).", "r²SCAN relaxation, 4 runs (spin-polarised): from 16 s (8 atoms, 216 k-points, 5 steps) to 21 s (4 atoms, 2,592 k-points, 5 steps) on 16 vCPUs (AMD EPYC), summing to 77 s.", "r²SCAN single point with band energies (8 atoms, 512 k-points, bands at 231 k-points, spin-polarised): 21 s on 16 vCPUs (AMD EPYC).", "Together these used 45 vCPU-minutes."]}}